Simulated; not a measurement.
{"formula": "Zn2MoO4(TeO3)", "space_group": "P2_1", "property": "point defect", "of": {"defect": "Al on Zn's site", "site": ["Zn", "2a", 0.0233, 0, 0.2616]}, "method": {"name": "DD-RSH-CAM supercell at one k-point, with the atoms held where r²SCAN left them after a search in PBEsol, and corrected for its size", "program": "VASP 6.6.1, with our DFT code for the band gap and the permittivities, and pydefect 0.10.1 for the correction", "known_error": "Seventeen donors' levels were 0.19 eV from measured ones on average, but the six deeper than 0.1 eV were 0.4 off and the worst 1.7."}, "notes": ["VASP then ran DD-RSH-CAM on four of the defect's structures and on the perfect cell, with the atoms held. Those are the states that were stable in r²SCAN or might become so, and the hybrid hasn't tested any other charge. The valence-band top is the perfect cell's highest level, moved by r²SCAN's step from its k-point to the true top, and the gap of 6.2 eV is DD-RSH-CAM's by our DFT code. These values leave out spin–orbit coupling, which hardly changes the ground state's gap. DD-RSH-CAM's share of exact exchange falls from 100% at short range to 26% at long range, which is the inverse of the crystal's electronic permittivity, and is half way between at 0.4 Å. Where a band edge is made of d levels whose shell isn't full, DD-RSH-CAM's gap can be far too wide: by 1 to 3 eV in the monoxides from MnO to NiO (Liu et al., 2020, J. Phys.: Condens. Matter 32, 015502). In our tests it is 0.7 eV too wide in TiO₂, whose shell is empty, and in LiCoO₂, whose cobalt has no moment, it is 6.5 eV where HSE06 gives 4.2.", "Only the nearest neighbours are listed, so longer bonds may be left out.", "The remaining notes are on the crystal's structure and ground state.", "In a wide-gap oxide of Ti, V, Nb, Ta, Mo or W, the gap in r²SCAN is typically 0 to 15% below the measured edge of absorption, by our tests."], "caution": "Some of these results are doubtful; see the notes after them.", "values": {"host_band_gap_eV": 6.17, "stable_charges": [1, 0, -1], "transition_levels": [{"charges": "+1/0", "above_valence_band_eV": 4.77, "below_conduction_band_eV": 1.39}, {"charges": "0/-1", "above_valence_band_eV": 5.68, "below_conduction_band_eV": 0.49}]}, "structure": {"cell": {"a": 5.163, "b": 8.43, "c": 7.267, "beta": 99.53}, "sites": [["Zn", "2a", 0.0233, 0, 0.2616], ["Zn", "2a", 0.4476, 0.176, 0.9859], ["Mo", "2a", 0.4227, 0.67, 0.4832], ["Te", "2a", 0.0141, 0.8886, 0.8574], ["O", "2a", 0.1882, 0.346, 0.954], ["O", "2a", 0.2057, 0.6972, 0.8689], ["O", "2a", 0.2212, 0.5204, 0.5522], ["O", "2a", 0.2454, 0.8484, 0.4473], ["O", "2a", 0.2522, 0.9891, 0.0487], ["O", "2a", 0.2872, 0.1935, 0.3453], ["O", "2a", 0.4966, 0.1096, 0.7337]], "relaxed_in": "r²SCAN", "starting_structure": "a measured one from the Crystallography Open Database"}, "ground_state": {"method": "r²SCAN", "program": "our DFT code", "energy_above_hull_meV_per_atom": 0, "magnetic_order": "none"}, "notes_on_the_results": {"notes": ["Charges from +1 to −3 were calculated, in a supercell of 66 atoms whose images lie 9.6 Å apart. There, at one mean-value k-point, away from Γ, VASP relaxed 20 defect structures with PBEsol, and then, with r²SCAN, the best at each charge that the defect held. A relaxation stops, often at its first step in the second functional, once it is predicted to gain under 4 meV more in the first or 8 meV in the second, and that gain is counted. One that runs out of steps may have up to 50 meV left. The size correction (after Kumagai and Oba) uses a static permittivity of 9.0 to 11.9 by axis. Of two sites it is on the one that is lowest at a charge of +1, by 0.09 eV in PBEsol. Its other charges were started only there, and on another site its levels may differ.", "As the Fermi level rises through the gap, the defect's charge goes from +1 to 0, then −1. (+1/0) lies 4.77 eV above the valence-band top and 1.39 eV below the conduction-band bottom. (0/−1) lies 5.68 eV above the valence-band top and 0.49 eV below the conduction-band bottom.", "Counting from the valence-band top, the study from r²SCAN's energies, in HSE06's gap of 4.8 eV, has (+1/0) at 3.61 eV; (0/−1) unsettled at 4.51 eV. That puts (+1/0) 1.19 eV below HSE06's conduction-band bottom. That study's energy at a charge of 0 isn't plain r²SCAN's, whose self-interaction tends to spread a carrier. The trapped electron's energy is taken from its orbital, as calculated in the same structure without that carrier.", "At a charge of +1, it has 6 O at 1.87 to 2.02 Å, where Zn had 6 O at 2.01 to 2.18 Å. At a charge of 0, with one unpaired electron and 85% of the atoms' spin on one Mo, it has 6 O at 1.82 to 2.04 Å, where Zn had 6 O at 2.01 to 2.18 Å. At a charge of −1, it has 6 O at 1.76 to 2.17 Å, where Zn had 6 O at 2.01 to 2.18 Å, and lies 0.3 Å off the site, and one O atom has moved 1.5 Å off its site.", "At a charge of 0, DD-RSH-CAM leaves a force of 1.2 eV/Å, net of any in the perfect cell, on an atom, so that state might gain up to some tenths of an eV by relaxing. With self-interaction taken out, the study in r²SCAN traps an electron 1.19 eV from the conduction-band bottom, at a charge of 0. Methods can differ by half an eV or more on such a carrier, even on one structure.", "In the study in r²SCAN, the last electron at a charge of −1 is bound hardly more deeply, if at all, than one that traps itself in the perfect crystal, which gains 0.65 eV with its self-interaction avoided. So it may belong or pass to the host, and that charge may not be stable."]}, "run_times": {"this_property": ["Our DFT code, r²SCAN DFPT permittivity and Born charges with their ground state (22 atoms, 36 k-points, further k-points of its own for the field's response): 42 s on 16 vCPUs (Intel Xeon).", "Our DFT code, RPA@r²SCAN dielectric matrix at one q-point with its ground state (22 atoms, 2 k-points, 1,301 empty bands, 150 eV screening cutoff): 55 s on 16 vCPUs (Intel Xeon).", "Our DFT code, DD-RSH-CAM single point (22 atoms, 20 k-points): 2.1 min on 16 vCPUs (Intel Xeon).", "Our DFT code, DD-RSH-CAM's screened stand-in single point with band energies (22 atoms, 20 k-points, bands at 1 k-point): 88 s on 16 vCPUs (AMD EPYC).", "Our DFT code, r²SCAN single point (22 atoms, 36 k-points): 15 s on 4 vCPUs (AMD EPYC).", "Our DFT code, HSE06 single point with band energies (22 atoms, 20 k-points, bands at 1 k-point): 78 s on 16 vCPUs (AMD EPYC).", "Our DFT code, r²SCAN single point with band energies (22 atoms, 72 k-points, bands at 4 k-points): 12 s on 16 vCPUs (AMD EPYC).", "Our DFT code, r²SCAN DFPT Γ-point phonons, permittivity and Born charges with their ground state (22 atoms, 36 k-points, further k-points of its own for the field's response): 92 s on 16 vCPUs (AMD EPYC).", "pydefect, finite-size charge corrections, 28 runs: 2 to 4 s each on 4 vCPUs, summing to 66 s.", "Its runs, timed or not, include those on the perfect crystal, and the semilocal search for the defect's structures."]}}